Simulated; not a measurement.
{"material": "amorphous Ge₅₅Ta₄₅ oxide", "nominal_atomic_percent": {"Ge": 17.05, "O": 68.99, "Ta": 13.95}, "how_its_cells_were_made": "The learned potential PET-MAD-S 1.6 cooled 6 melts of about 100 atoms (starting temperature 3900 to 4300 K) at 85 to 94 K/ps, with its pressure corrected to DFT's, to 45% of their starting temperature, and then to 300 K in a few ps. VASP, in r²SCAN+rVV10 without spin, then relaxed each glass's atoms and volume at 0 K. Springs kept the hot anions from pairing. So fast a quench leaves more disorder than a real glass has, and the composition may really crystallise or unmix.", "cells": 6, "density": {"method": "The volume that VASP's r²SCAN+rVV10 gave after the learned potential's quench.", "known_error": "It was 4% from the measured density (root mean square) in 45 oxide glasses and dense films.", "g_per_cm3": 5.79}, "thermal_conductivity": {"method": "Calculated by the harmonic theory of Allen and Feldman, in r²SCAN+rVV10 without spin, by our plane-wave PAW DFT code. That relaxed each cell's atoms again at its volume, to 0.003 eV/Å, and found its force constants by perturbation theory, at 500 eV and Γ. They were interpolated to 4×4×4 wavevectors, with the long-ranged forces of the Born charges. A mode's diffusivity sums its couplings to the others by the heat flux, and we gave that sum's delta function a Gaussian's standard deviation of 1.1 meV, which is four spacings of the lower half of the modes. The modes have Bose–Einstein statistics, and the structure is frozen at every temperature. Anharmonicity, the long free paths of sound waves, any electrons' heat and a film's interfaces are left out.", "known_error": "It usually reads low, and it failed its check on films. For about 55 bulk oxide glasses at room temperature, it gave a median 0.8 of the measured value, and 0.65 to 1.1 for eight in ten. About a quarter of those were measured as diffusivities, which we multiplied by our own heat capacities. For 19 oxide and nitride films the median was 0.8 too, but that range was 0.5 to 1.6, and it predicted the changes between one laboratory's films no better than assuming none. In–Zn and In–Ga–Zn oxides read 0.45 to 0.75, and no oxide of Hf or Zr could be checked. Other temperatures are nearly unchecked, and the cold values can be much lower still, as Si₃N₄'s was at 100 K.", "numerical_tests": "In tests on three to fourteen oxide cells each, other k-points, a higher cutoff or HSE06 moved the value at 300 K by under 2%. Twice the atoms moved Al₂O₃'s by 2%, and SiO₂'s by −1 ± 8%. VASP's force constants, with our own sum, agreed within 3% in two cells.", "cautions": ["Some of these results are doubtful; see the notes after them."], "at_300_k_w_per_m_k": 0.619, "its_standard_error_over_the_cells": 0.02, "by_cell_at_300_k_w_per_m_k": {"1": 0.609, "2": 0.629, "3": 0.71, "4": 0.629, "5": 0.569, "6": 0.565}, "thermal_diffusivity_at_300_k_mm2_per_s": 0.291, "by_temperature_w_per_m_k": {"100 K": 0.351, "150 K": 0.457, "200 K": 0.528, "250 K": 0.58, "300 K": 0.619, "400 K": 0.671, "500 K": 0.703, "600 K": 0.723}, "notes_on_the_results": {"cautions": ["In cells 2 and 6, some interpolated modes away from Γ are imaginary, and are left out."]}}, "minimum_thermal_conductivity": {"method": "Cahill and Pohl's formula, for comparison, with the speeds of sound from Voigt's averages of VASP's r²SCAN+rVV10 elastic constants. For those a learned potential proposed how the ions follow a strain.", "known_error": "For about 75 oxides and nitrides, the value at 300 K was a median 1.0 times the measured one, and 0.7 to 1.6 for eight in ten. Such cells' Young's moduli average about a fifth under the measured ones, so the speeds are probably a tenth low.", "longitudinal_and_transverse_speeds_km_per_s": [3.97, 2.27], "at_300_k_w_per_m_k": 0.76, "at_high_temperature_w_per_m_k": 0.82}, "thermodynamics": {"method": "Our harmonic sums over the same r²SCAN+rVV10 modes of our DFT code, at constant volume.", "known_error": "They weren't checked against measurements. They leave out anharmonicity, expansion, the glass transition and the configurational entropy.", "heat_capacity_j_per_g_k": {"100 K": 0.158, "150 K": 0.232, "200 K": 0.289, "250 K": 0.333, "300 K": 0.367, "400 K": 0.414, "500 K": 0.443, "600 K": 0.461}, "vibrational_entropy_at_300_k_j_per_k_and_mole_of_atoms": 19.5, "zero_point_energy_mev_per_atom": 76.0}, "vibrations": {"method": "Our sums over the same harmonic r²SCAN+rVV10 modes and Allen–Feldman diffusivities of our DFT code, with the cells pooled. A participation ratio is 1 where all atoms share a mode's energy equally.", "known_error": "They weren't checked against measurements. In four cells of various glasses, VASP's wavenumbers agreed within about 5 cm⁻¹ (root mean square). So small a cell describes the lowest band poorly, and overstates a localised mode's participation ratio.", "columns": ["per cent of the modes", "their mean diffusivity in mm²/s", "per cent of the conductivity at 300 K", "their mean participation ratio at Γ", "per cent of the infrared intensity at Γ, by the Born charges of every cell"], "by_wavenumber_per_cm": {"0 to 100": [10.3, 0.541, 26.4, 0.29, 0.5], "100 to 200": [16.8, 0.351, 27.1, 0.4, 3.3], "200 to 300": [17.5, 0.288, 21.6, 0.42, 11.1], "300 to 400": [12.6, 0.214, 10.4, 0.34, 9.2], "400 to 500": [10.1, 0.13, 4.4, 0.22, 8.6], "500 to 600": [8.7, 0.11, 2.7, 0.17, 10.5], "600 to 700": [4.4, 0.167, 1.7, 0.09, 16.2], "700 to 800": [6.6, 0.2, 2.4, 0.16, 21.9], "800 to 900": [5.9, 0.252, 2.1, 0.18, 13.3], "900 to 1000": [6.0, 0.196, 1.3, 0.14, 4.7], "1000 to 1100": [1.1, 0.056, 0.1, 0.07, 0.6]}}, "dielectric_response": {"method": "Perturbation theory in r²SCAN+rVV10 by our DFT code, on a shifted 2×2×2 mesh, with the ions' part from the harmonic modes at Γ. One soft mode can dominate that part in a cell, so these are medians over every cell.", "known_error": "These weren't themselves checked against measurements. In 356 oxide cells both constants were a median 2% above those of a method in VASP, whose static constant erred by about 25% against measured oxides. That one was 1.6 to 1.8 times too high for five of nine films with much La or Zr, and only 0.4 to 0.6 of the four highest measured constants, those of Nb₂O₅, SrTa₂O₆, LaLuO₃ and a bismuth borate.", "electronic_dielectric_constant": 3.56, "static_dielectric_constant": 11.7, "mean_born_charges_e": {"Ge": 3.81, "O": -2.11, "Ta": 5.78}}, "run_times": ["r²SCAN+rVV10 relaxation, perturbation theory with a field and Allen–Feldman sums in our DFT code, 6 runs (100 atoms): 508 to 717 s each on 16 vCPUs (AMD EPYC)."]}